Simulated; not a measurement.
{"formula": "Sn5SbSe4", "space_group": "I4/m", "property": "relaxed structure and formation energy", "method": {"name": "r²SCAN+rVV10", "program": "dft"}, "notes": ["A learned potential took the relaxation's first steps, and DFT finished it. No distortion of lower symmetry was looked for, except any that an order of spins or orbitals brings, so the crystal may be unstable against one.", "The values with spin–orbit coupling rest on a further run, with no atom moved. All the others leave it out.", "The hull is built from a list of measured and predicted phases of these elements, in the same method. Most of those were relaxed by a learned potential and then loosely by DFT, which in a few left the potential's cell as it was.", "The states at the Fermi level are averaged over about 0.1 eV.", "A label such as Sn1 counts that element's sites, in the structure's order.", "The formation energy is relative to grey Sn, rhombohedral Sb and trigonal Se.", "Our list of phases has no other structure of this formula, so none was compared."], "structure": {"cell": {"a": 9.545, "c": 5.957}, "sites": [["Sn", "2a", 0, 0, 0], ["Sn", "8h", 0.1996, 0.3945, 0], ["Sb", "2b", 0, 0, 0.5], ["Se", "8h", 0.1059, 0.7059, 0]], "relaxed_in": "r²SCAN+rVV10", "before_relaxation": {"source": "a calculated one from the Alexandria database", "space_group": "I4/m", "cell": {"a": 9.65, "c": 6.036}, "sites": [["Sn", "2a", 0, 0, 0], ["Sn", "8h", 0.1988, 0.3946, 0], ["Sb", "2b", 0, 0, 0.5], ["Se", "8h", 0.1059, 0.7049, 0]]}}, "values": {"formation_energy_eV_per_atom": -0.328, "energy_above_hull_meV_per_atom": 57, "cohesive_energy_eV_per_atom": 3.42, "band_gap_eV": 0.0, "states_at_fermi_level_per_eV_per_atom": 0.31, "unenhanced_sommerfeld_coefficient_mJ_per_K2_per_mol_of_atoms": 0.73, "density_g_per_cm3": 6.31, "volume_Å3_per_atom": 27.13, "magnetic_order": "none", "formation_energy_with_spin_orbit_eV_per_atom": -0.32, "band_gap_with_spin_orbit_eV": 0.0, "states_at_fermi_level_with_spin_orbit_per_eV_per_atom": 0.31, "dimensions_of_bonding": 3, "is_polar": false, "nearest_neighbours_Å": {"Sn–Se": 2.9, "Sn–Sb": 2.98}, "neighbours": {"Sn1": "2 Sb at 2.98 Å and 4 Se at 2.98 Å", "Sn2": "5 Se at 2.90 to 3.10 Å and 1 Sb at 3.04 Å", "Sb": "6 Sn (2 at 2.98 and 4 at 3.04 Å) [octahedron]", "Se": "6 Sn at 2.90 to 3.10 Å"}, "lowest_mixture_of_other_formulas": [{"formula": "SnSe", "space_group": "Pnma", "share_of_atoms": 0.8, "formation_energy_eV_per_atom": -0.478, "structure_is_from": "the Materials Project"}, {"formula": "SnSb", "space_group": "C2/m", "share_of_atoms": 0.2, "formation_energy_eV_per_atom": -0.014, "structure_is_by_analogy": true}], "energy_above_that_mixture_meV_per_atom": 57}, "notes_on_the_results": {"notes": ["Through its 4 Se, Sn1 shares edges with 4 Sn, and corners with 12 Sn (Sn–Se–Sn 91 to 177°). Through its 5 Se, Sn2 shares edges with 8 Sn, and corners with 9 Sn (Sn–Se–Sn 91 to 180°). That count leaves out Sb.", "No moments survive from a start with parallel spins."], "on_the_method": {"known_error": "On compounds with a large volume per atom in our tests, it missed measured formation enthalpies by 0.06 eV per atom and volumes by 1.7% on average. Its competing phases and elements may have used any of our builds. Put on one zero, their energies agreed within 0.13 meV per atom in nine of ten, but about one magnetic run in fifty ended in another state."}}, "run_times": {"relaxation_and_ground_state": ["The learned potential PET-MAD, first guess at the structure, which DFT may not use (10 atoms): 13 s on 4 vCPUs (AMD EPYC).", "r²SCAN+rVV10 single point, 2 runs (10 atoms): 11 s (160 k-points, light settings) and 13 s (32 k-points, spin-polarised) on 4 vCPUs (AMD EPYC).", "r²SCAN+rVV10 single point, 2 runs (10 atoms): 7 s (320 k-points) and 7 s (160 k-points, spin-polarised, light settings) on 16 vCPUs (AMD EPYC).", "r²SCAN+rVV10 relaxation (10 atoms, 160 k-points, 6 steps): 12 s on 16 vCPUs (AMD EPYC).", "r²SCAN+rVV10 single point with band energies (10 atoms, 160 k-points, bands at 112 k-points): 9 s on 16 vCPUs (AMD EPYC).", "r²SCAN+rVV10 single point with density of states (10 atoms, 81 k-points, 648-point k-mesh for the density of states): 11 s on 16 vCPUs (AMD EPYC).", "r²SCAN+rVV10+SOC single point with density of states (10 atoms, 81 k-points, 648-point k-mesh for the density of states): 24 s on 16 vCPUs (AMD EPYC).", "Together these used 21 vCPU-minutes."]}}